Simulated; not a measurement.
{"formula": "Ag5Co2F12", "space_group": "C2/m", "property": "Bader charges", "method": {"name": "r²SCAN+U (U = 2.3 eV on Co), with Bader's analysis of the density", "program": "our DFT code", "known_error": "In our tests on over 100 crystals, our DFT code's and VASP's mean charges of an element differed by 0.01 e in the median, and by about 0.3 e at most, in perchlorates, where our DFT code's match a calculation with all the electrons."}, "notes": ["Sites are numbered by element in the order of the structure's list, and are given only where an element's atoms differ by 0.05 e or more.", "A Bader charge is not an oxidation state: in a salt it's usually smaller, and in an alloy it also counts how the atoms share the space.", "Our own script averages the atoms' charges, and gives any maximum of the density on a bond between two like atoms of a non-metal or metalloid to those atoms.", "The remaining notes are on the crystal's structure and ground state.", "r²SCAN+U can choose the wrong magnetic order, or give one to a crystal that really has none."], "caution": "The crystal's structure or ground state is in some doubt; see the notes after the results.", "structure": {"cell": {"a": 12.495, "b": 6.1, "c": 7.482, "beta": 108.69}, "sites": [["Ag", "2a", 0, 0, 0], ["Ag", "4i", 0.2948, 0, 0.106], ["Ag", "4i", 0.3007, 0, 0.6908], ["Co", "4h", 0, 0.2487, 0.5], ["F", "4i", -0.0063, 0, 0.3292], ["F", "4i", 0.5037, 0, 0.6759], ["F", "8j", 0.1345, 0.2344, 0.0663], ["F", "8j", 0.1549, 0.2637, 0.5726]], "relaxed_in": "r²SCAN+U (U = 2.3 eV on Co)", "starting_structure": "a calculated one from the Alexandria database"}, "values": {"mean_charges_e": {"Ag": 0.93, "Co": 1.92, "F": -0.71}, "charges_of_unlike_sites_e": {"Ag1": 1.21, "Ag2": 0.83, "Ag3": 0.89}, "mean_basin_volumes_Å3": {"Ag": 18.2, "Co": 7.6, "F": 13.6}}, "ground_state": {"method": "r²SCAN+U", "program": "our DFT code", "energy_above_hull_meV_per_atom": 21, "magnetic_order": "antiferromagnetic"}, "notes_on_the_results": {"notes": ["The remaining notes are on the crystal's structure and ground state.", "The crystal has moments on Ag, which has no U, and in our tests on such compounds so narrow a gap in r²SCAN+U was typically a seventh of HSE06's."]}, "run_times": {"this_property": ["Our DFT code, r²SCAN+U single point with Bader charges (38 atoms, 168 k-points, spin-polarised): 4.3 min on 16 vCPUs (AMD EPYC)."]}}